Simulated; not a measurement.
{"series": "added I, on bare Si(100), with buckled dimers (p(2×2))", "what_changes": "the coverage", "about": "These values are gathered from the members' own records, and the series may have further members that aren't given here. A pair of members is compared in the methods that have both. The methods disagree on it if two put it in opposite orders, each by more than any stated margin, and it's otherwise too close to tell if one is within that margin. Signs are counted likewise. A percentage is null where the mean size is within the margin. Agreement between methods doesn't show that they're right.", "quantities": [{"quantity": "the mean energy of 1/2 I₂(g) → I(surface), in eV", "methods_and_checks": ["r²SCAN+rVV10, on the lowest structures that a search on learned potentials and DFT's relaxations found. A mean or a change counts from the starting surface. RPBE, rev-vdW-DF2 and HSE06 are single points on the r²SCAN+rVV10 structures and lattice, and of those only rev-vdW-DF2 has dispersion. The cell keeps the untreated lattice, so a modified layer can be strained. Energies have no zero-point, thermal or spin–orbit terms, and none is a barrier. Against measurements, r²SCAN+rVV10 overbound atoms on metals by a mean 12% of their bonds (28% for halogens), where RPBE erred by 5%, and its shifts of levels were off by 38%. Both missed our marks. No binding energy was checked on a semiconductor."], "members": [{"member": "1.7 per nm², or 1/4 for each (1×1) cell of the unreconstructed face", "note": "The added atoms lie on the surface, and break none of its back bonds.", "r²SCAN+rVV10": -2.03, "RPBE": -1.55, "rev-vdW-DF2": -1.86, "HSE06": -1.84}, {"member": "3.4 per nm², or 1/2 for each (1×1) cell of the unreconstructed face", "note": "The added atoms lie on the surface, and break none of its back bonds.", "r²SCAN+rVV10": -2.04, "RPBE": -1.52, "rev-vdW-DF2": -1.87, "HSE06": -1.83}, {"member": "5.1 per nm², or 3/4 for each (1×1) cell of the unreconstructed face", "note": "The added atoms lie on the surface, and break none of its back bonds.", "r²SCAN+rVV10": -1.99, "RPBE": -1.42, "rev-vdW-DF2": -1.81, "HSE06": -1.76}, {"member": "6.8 per nm², or 1 for each (1×1) cell of the unreconstructed face", "note": "The added atoms lie on the surface, and break none of its back bonds.", "r²SCAN+rVV10": -1.93, "RPBE": -1.29, "rev-vdW-DF2": -1.75, "HSE06": -1.67}, {"member": "8.5 per nm², or 5/4 for each (1×1) cell of the unreconstructed face", "note": "Back bonds broken in the cell: 4. Added atoms that lie beneath a neighbour: 0. Atoms other than H, N, O, S and halogens that lie over 1.2 Å from the starting places that they best match: 6 Si (up to 4.0 Å; 1 lifted by over 1.5 Å, and at most 2.4). New bonds among the surface's own atoms: 2 Si–Si. DFT also reached a lower structure, which doesn't count, as I₂ had come off it. The lowest that doesn't count lies 1.14 eV a cell below this one (8% of the first reaction's size).", "r²SCAN+rVV10": -1.46, "RPBE": -0.86, "rev-vdW-DF2": -1.33, "HSE06": -1.19}, {"member": "10.2 per nm², or 3/2 for each (1×1) cell of the unreconstructed face", "note": "Back bonds broken in the cell: 6. Added atoms that lie beneath a neighbour: 0. Atoms other than H, N, O, S and halogens that lie over 1.2 Å from the starting places that they best match: 2 Si (up to 5.1 Å; 2 lifted by over 1.5 Å, and at most 3.6). New bonds among the surface's own atoms: 4 Si–Si.", "r²SCAN+rVV10": -1.32, "RPBE": -0.75, "rev-vdW-DF2": -1.19, "HSE06": -1.04}, {"member": "13.5 per nm², or 2 for each (1×1) cell of the unreconstructed face", "note": "Back bonds broken in the cell: 9. Added atoms that lie beneath a neighbour: 0. Atoms other than H, N, O, S and halogens that lie over 1.2 Å from the starting places that they best match: 3 Si (up to 6.0 Å; 3 lifted by over 1.5 Å, and at most 5.4). New bonds among the surface's own atoms: 4 Si–Si. Of the added I, two lie only 3.26 Å apart, against 2.67 in I₂(g). That is beyond our limit for a bond, and they may be partly bonded or only crowded. DFT also reached a lower structure, which doesn't count, as Si₂I₅ had come off it. The lowest that doesn't count lies 0.55 eV a cell below this one (3% of the first reaction's size).", "r²SCAN+rVV10": -1.1, "RPBE": -0.53, "rev-vdW-DF2": -1.0, "HSE06": -0.82}], "agreement": {"margin": 0.03, "all methods": {"on_each_member's_sign": {"agree": 7, "disagree": 0}, "on_each_pair's_order": {"agree": 20, "disagree": 0, "too_close_to_tell": 1}}, "RPBE against r²SCAN+rVV10": {"on_each_member's_sign": {"agree": 7, "disagree": 0}, "on_each_pair's_order": {"agree": 20, "disagree": 0, "too_close_to_tell": 1}, "mean_difference": 0.564, "mean_absolute_difference_as_percent_of_the_mean_size": 33.3, "mean_absolute_difference_in_changes_between_members_as_percent_of_their_mean_size": 13.4}, "rev-vdW-DF2 against r²SCAN+rVV10": {"on_each_member's_sign": {"agree": 7, "disagree": 0}, "on_each_pair's_order": {"agree": 20, "disagree": 0, "too_close_to_tell": 1}, "mean_difference": 0.151, "mean_absolute_difference_as_percent_of_the_mean_size": 8.9, "mean_absolute_difference_in_changes_between_members_as_percent_of_their_mean_size": 8.0}, "HSE06 against r²SCAN+rVV10": {"on_each_member's_sign": {"agree": 7, "disagree": 0}, "on_each_pair's_order": {"agree": 20, "disagree": 0, "too_close_to_tell": 1}, "mean_difference": 0.246, "mean_absolute_difference_as_percent_of_the_mean_size": 14.5, "mean_absolute_difference_in_changes_between_members_as_percent_of_their_mean_size": 9.4}}}, {"quantity": "the rise of the vacuum level over the slab's inside, in eV", "methods_and_checks": [{"for": ["1.7 per nm², or 1/4 for each (1×1) cell of the unreconstructed face", "3.4 per nm², or 1/2 for each (1×1) cell of the unreconstructed face", "5.1 per nm², or 3/4 for each (1×1) cell of the unreconstructed face", "6.8 per nm², or 1 for each (1×1) cell of the unreconstructed face"], "about": "r²SCAN+rVV10, on the lowest structures that a search on learned potentials and DFT's relaxations found. A mean or a change counts from the starting surface. RPBE, rev-vdW-DF2 and HSE06 are single points on the r²SCAN+rVV10 structures and lattice, and of those only rev-vdW-DF2 has dispersion. The cell keeps the untreated lattice, so a modified layer can be strained. Energies have no zero-point, thermal or spin–orbit terms, and none is a barrier. Against measurements, r²SCAN+rVV10 overbound atoms on metals by a mean 12% of their bonds (28% for halogens), where RPBE erred by 5%, and its shifts of levels were off by 38%. Both missed our marks. No binding energy was checked on a semiconductor."}, {"for": ["8.5 per nm², or 5/4 for each (1×1) cell of the unreconstructed face", "10.2 per nm², or 3/2 for each (1×1) cell of the unreconstructed face", "13.5 per nm², or 2 for each (1×1) cell of the unreconstructed face"], "about": "r²SCAN+rVV10, on the lowest structures that a search on learned potentials and DFT's relaxations found. A mean or a change counts from the starting surface. RPBE, rev-vdW-DF2 and HSE06 are single points on the r²SCAN+rVV10 structures and lattice, and of those only rev-vdW-DF2 has dispersion. The cell keeps the untreated lattice, so a modified layer can be strained. Energies have no zero-point, thermal or spin–orbit terms, and none is a barrier. Against measurements, r²SCAN+rVV10 overbound atoms on metals by a mean 12% of their bonds (28% for halogens), where RPBE erred by 5%, and its shifts of levels were off by 38%. Both missed our marks. No binding energy was checked on a semiconductor. A rebuilt layer's shift of levels depends on the structure that its search ended in, which all the methods share. In 76 such layers a second search moved it by a mean 22% (0.24 eV) in r²SCAN+rVV10, and by up to 2 eV, with a change of sign. It moved 78 plain overlayers' shifts by a mean 4%, and seven of those by 0.05 to 0.5 eV."}], "members": [{"member": "1.7 per nm², or 1/4 for each (1×1) cell of the unreconstructed face", "r²SCAN+rVV10": 0.11, "RPBE": 0.12, "rev-vdW-DF2": 0.12, "HSE06": 0.15}, {"member": "3.4 per nm², or 1/2 for each (1×1) cell of the unreconstructed face", "r²SCAN+rVV10": 0.14, "RPBE": 0.14, "rev-vdW-DF2": 0.15, "HSE06": 0.19}, {"member": "5.1 per nm², or 3/4 for each (1×1) cell of the unreconstructed face", "r²SCAN+rVV10": 0.13, "RPBE": 0.12, "rev-vdW-DF2": 0.14, "HSE06": 0.2}, {"member": "6.8 per nm², or 1 for each (1×1) cell of the unreconstructed face", "r²SCAN+rVV10": 0.09, "RPBE": 0.07, "rev-vdW-DF2": 0.11, "HSE06": 0.17}, {"member": "8.5 per nm², or 5/4 for each (1×1) cell of the unreconstructed face", "r²SCAN+rVV10": 0.43, "RPBE": 0.39, "rev-vdW-DF2": 0.43, "HSE06": 0.52}, {"member": "10.2 per nm², or 3/2 for each (1×1) cell of the unreconstructed face", "r²SCAN+rVV10": 0.21, "RPBE": 0.2, "rev-vdW-DF2": 0.25, "HSE06": 0.26}, {"member": "13.5 per nm², or 2 for each (1×1) cell of the unreconstructed face", "r²SCAN+rVV10": 0.13, "RPBE": 0.13, "rev-vdW-DF2": 0.19, "HSE06": 0.16}], "agreement": {"margin": 0.03, "all methods": {"on_each_member's_sign": {"agree": 7, "disagree": 0}, "on_each_pair's_order": {"agree": 11, "disagree": 1, "too_close_to_tell": 9}}, "RPBE against r²SCAN+rVV10": {"on_each_member's_sign": {"agree": 7, "disagree": 0}, "on_each_pair's_order": {"agree": 14, "disagree": 0, "too_close_to_tell": 7}, "mean_difference": -0.01, "mean_absolute_difference_as_percent_of_the_mean_size": 7.3, "mean_absolute_difference_in_changes_between_members_as_percent_of_their_mean_size": 16.3}, "rev-vdW-DF2 against r²SCAN+rVV10": {"on_each_member's_sign": {"agree": 7, "disagree": 0}, "on_each_pair's_order": {"agree": 13, "disagree": 0, "too_close_to_tell": 8}, "mean_difference": 0.0214, "mean_absolute_difference_as_percent_of_the_mean_size": 12.1, "mean_absolute_difference_in_changes_between_members_as_percent_of_their_mean_size": 20.3}, "HSE06 against r²SCAN+rVV10": {"on_each_member's_sign": {"agree": 7, "disagree": 0}, "on_each_pair's_order": {"agree": 11, "disagree": 0, "too_close_to_tell": 10}, "mean_difference": 0.0586, "mean_absolute_difference_as_percent_of_the_mean_size": 33.1, "mean_absolute_difference_in_changes_between_members_as_percent_of_their_mean_size": 22.8}}}, {"quantity": "the energy to take off SiI(g), in eV", "methods_and_checks": ["r²SCAN+rVV10. Each value is one local removal from the lowest structure that a search found, with ligands from within 5 Å. What stays behind was only relaxed, so a value is an upper bound, and can jump by several eV between members with the atom that was within reach and how well its hole heals. All the methods share those structures, so their agreement doesn't make such a jump a trend in etching. None has been checked against a measurement. RPBE, rev-vdW-DF2 and HSE06 are single points on the r²SCAN+rVV10 structures and lattice, and of those only rev-vdW-DF2 has dispersion. The cell keeps the untreated lattice, so a modified layer can be strained. Energies have no zero-point, thermal or spin–orbit terms, and none is a barrier."], "members": [{"member": "1.7 per nm², or 1/4 for each (1×1) cell of the unreconstructed face", "note": "Bonds cut: 3 Si–Si. It had 1 of its 1 ligand already.", "r²SCAN+rVV10": 5.85, "RPBE": 4.88, "rev-vdW-DF2": 5.35, "HSE06": 5.75}, {"member": "3.4 per nm², or 1/2 for each (1×1) cell of the unreconstructed face", "note": "Bonds cut: 3 Si–Si. It had 1 of its 1 ligand already.", "r²SCAN+rVV10": 5.95, "RPBE": 4.8, "rev-vdW-DF2": 5.4, "HSE06": 5.75}, {"member": "5.1 per nm², or 3/4 for each (1×1) cell of the unreconstructed face", "note": "Bonds cut: 3 Si–Si. It had 1 of its 1 ligand already.", "r²SCAN+rVV10": 5.68, "RPBE": 4.41, "rev-vdW-DF2": 5.21, "HSE06": 5.47}, {"member": "6.8 per nm², or 1 for each (1×1) cell of the unreconstructed face", "note": "Bonds cut: 3 Si–Si. It had 1 of its 1 ligand already.", "r²SCAN+rVV10": 5.55, "RPBE": 3.94, "rev-vdW-DF2": 5.06, "HSE06": 5.12}], "agreement": {"margin": 0.03, "all methods": {"on_each_member's_sign": {"agree": 4, "disagree": 0}, "on_each_pair's_order": {"agree": 5, "disagree": 1}}, "RPBE against r²SCAN+rVV10": {"on_each_member's_sign": {"agree": 4, "disagree": 0}, "on_each_pair's_order": {"agree": 5, "disagree": 1}, "mean_difference": -1.25, "mean_absolute_difference_as_percent_of_the_mean_size": 21.7, "mean_absolute_difference_in_changes_between_members_as_percent_of_their_mean_size": 148.9}, "rev-vdW-DF2 against r²SCAN+rVV10": {"on_each_member's_sign": {"agree": 4, "disagree": 0}, "on_each_pair's_order": {"agree": 6, "disagree": 0}, "mean_difference": -0.502, "mean_absolute_difference_as_percent_of_the_mean_size": 8.7, "mean_absolute_difference_in_changes_between_members_as_percent_of_their_mean_size": 18.2}, "HSE06 against r²SCAN+rVV10": {"on_each_member's_sign": {"agree": 4, "disagree": 0}, "on_each_pair's_order": {"agree": 5, "disagree": 0, "too_close_to_tell": 1}, "mean_difference": -0.235, "mean_absolute_difference_as_percent_of_the_mean_size": 4.1, "mean_absolute_difference_in_changes_between_members_as_percent_of_their_mean_size": 73.0}}}, {"quantity": "the energy to take off SiI₂(g), in eV", "methods_and_checks": ["r²SCAN+rVV10. Each value is one local removal from the lowest structure that a search found, with ligands from within 5 Å. What stays behind was only relaxed, so a value is an upper bound, and can jump by several eV between members with the atom that was within reach and how well its hole heals. All the methods share those structures, so their agreement doesn't make such a jump a trend in etching. None has been checked against a measurement. RPBE, rev-vdW-DF2 and HSE06 are single points on the r²SCAN+rVV10 structures and lattice, and of those only rev-vdW-DF2 has dispersion. The cell keeps the untreated lattice, so a modified layer can be strained. Energies have no zero-point, thermal or spin–orbit terms, and none is a barrier."], "members": [{"member": "1.7 per nm², or 1/4 for each (1×1) cell of the unreconstructed face", "note": "Bonds cut: 3 Si–Si and 1 Si–I. It had 1 of its 2 ligands, and took 1 from other atoms.", "r²SCAN+rVV10": 5.72, "RPBE": 4.34, "rev-vdW-DF2": 5.06, "HSE06": 5.44}, {"member": "3.4 per nm², or 1/2 for each (1×1) cell of the unreconstructed face", "note": "Bonds cut: 3 Si–Si and 1 Si–I. It had 1 of its 2 ligands, and took 1 from other atoms.", "r²SCAN+rVV10": 5.77, "RPBE": 4.13, "rev-vdW-DF2": 5.08, "HSE06": 5.33}, {"member": "5.1 per nm², or 3/4 for each (1×1) cell of the unreconstructed face", "note": "Bonds cut: 3 Si–Si and 1 Si–I. It had 1 of its 2 ligands, and took 1 from other atoms.", "r²SCAN+rVV10": 5.45, "RPBE": 3.57, "rev-vdW-DF2": 4.74, "HSE06": 4.94}, {"member": "6.8 per nm², or 1 for each (1×1) cell of the unreconstructed face", "note": "Bonds cut: 3 Si–Si and 1 Si–I. It had 1 of its 2 ligands, and took 1 from other atoms.", "r²SCAN+rVV10": 5.27, "RPBE": 2.84, "rev-vdW-DF2": 4.49, "HSE06": 4.44}, {"member": "8.5 per nm², or 5/4 for each (1×1) cell of the unreconstructed face", "note": "Bonds cut: 1 Si–Si and 1 Si–I. It had 2 of its 2 ligands already.", "r²SCAN+rVV10": 0.97, "RPBE": -0.58, "rev-vdW-DF2": 0.74, "HSE06": 0.19}, {"member": "10.2 per nm², or 3/2 for each (1×1) cell of the unreconstructed face", "note": "Bonds cut: 1 Si–Si and 1 Si–I. It had 2 of its 2 ligands already.", "r²SCAN+rVV10": 1.24, "RPBE": -0.22, "rev-vdW-DF2": 1.02, "HSE06": 0.5}, {"member": "13.5 per nm², or 2 for each (1×1) cell of the unreconstructed face", "note": "Bonds cut: 1 Si–I and 1 Si–Si. It had 2 of its 2 ligands already.", "r²SCAN+rVV10": 1.92, "RPBE": 0.31, "rev-vdW-DF2": 1.68, "HSE06": 1.04}], "agreement": {"margin": 0.03, "all methods": {"on_each_member's_sign": {"agree": 5, "disagree": 2}, "on_each_pair's_order": {"agree": 20, "disagree": 1}}, "RPBE against r²SCAN+rVV10": {"on_each_member's_sign": {"agree": 5, "disagree": 2}, "on_each_pair's_order": {"agree": 20, "disagree": 1}, "mean_difference": -1.71, "mean_absolute_difference_as_percent_of_the_mean_size": 45.4, "mean_absolute_difference_in_changes_between_members_as_percent_of_their_mean_size": 15.2}, "rev-vdW-DF2 against r²SCAN+rVV10": {"on_each_member's_sign": {"agree": 7, "disagree": 0}, "on_each_pair's_order": {"agree": 20, "disagree": 0, "too_close_to_tell": 1}, "mean_difference": -0.504, "mean_absolute_difference_as_percent_of_the_mean_size": 13.4, "mean_absolute_difference_in_changes_between_members_as_percent_of_their_mean_size": 11.5}, "HSE06 against r²SCAN+rVV10": {"on_each_member's_sign": {"agree": 7, "disagree": 0}, "on_each_pair's_order": {"agree": 20, "disagree": 1}, "mean_difference": -0.637, "mean_absolute_difference_as_percent_of_the_mean_size": 16.9, "mean_absolute_difference_in_changes_between_members_as_percent_of_their_mean_size": 10.6}}}, {"quantity": "the mean energy of 1/2 I₂(g) → I(surface), with the RPA, in eV", "methods_and_checks": ["r²SCAN+rVV10, as for the other mean energy. The RPA is exact exchange and the random-phase approximation's correlation on PBEsol's orbitals, in the DFT code, as single points without spin on the r²SCAN+rVV10 structures, and rSE adds renormalised single excitations. The slabs have one shifted k-point, or 2×2 where that needed a large correction, and 10 Å or more of vacuum, and the response a cutoff of 200 eV, with the DFT code's own corrections for the mesh and that cutoff. A 2×2 mesh moved three such energies by at most 2%, and six with large corrections by 1 to 22% (about 0.02 eV at most). 400 eV moved three on Si(100) by about 1%. These values haven't been checked against measurements."], "members": [{"member": "1.7 per nm², or 1/4 for each (1×1) cell of the unreconstructed face", "r²SCAN+rVV10": -2.03, "RPA": -1.91, "RPA+rSE": -1.95}, {"member": "3.4 per nm², or 1/2 for each (1×1) cell of the unreconstructed face", "r²SCAN+rVV10": -2.04, "RPA": -1.92, "RPA+rSE": -1.96}, {"member": "5.1 per nm², or 3/4 for each (1×1) cell of the unreconstructed face", "r²SCAN+rVV10": -1.99, "RPA": -1.88, "RPA+rSE": -1.93}, {"member": "6.8 per nm², or 1 for each (1×1) cell of the unreconstructed face", "r²SCAN+rVV10": -1.93, "RPA": -1.83, "RPA+rSE": -1.89}, {"member": "8.5 per nm², or 5/4 for each (1×1) cell of the unreconstructed face", "r²SCAN+rVV10": -1.46, "RPA": -1.35, "RPA+rSE": -1.43}, {"member": "10.2 per nm², or 3/2 for each (1×1) cell of the unreconstructed face", "r²SCAN+rVV10": -1.32, "RPA": -1.2, "RPA+rSE": -1.27}, {"member": "13.5 per nm², or 2 for each (1×1) cell of the unreconstructed face", "r²SCAN+rVV10": -1.1, "RPA": -1.0, "RPA+rSE": -1.08}], "agreement": {"margin": 0.03, "all methods": {"on_each_member's_sign": {"agree": 7, "disagree": 0}, "on_each_pair's_order": {"agree": 18, "disagree": 0, "too_close_to_tell": 3}}, "RPA against r²SCAN+rVV10": {"on_each_member's_sign": {"agree": 7, "disagree": 0}, "on_each_pair's_order": {"agree": 19, "disagree": 0, "too_close_to_tell": 2}, "mean_difference": 0.111, "mean_absolute_difference_as_percent_of_the_mean_size": 6.6, "mean_absolute_difference_in_changes_between_members_as_percent_of_their_mean_size": 2.3}, "RPA+rSE against r²SCAN+rVV10": {"on_each_member's_sign": {"agree": 7, "disagree": 0}, "on_each_pair's_order": {"agree": 18, "disagree": 0, "too_close_to_tell": 3}, "mean_difference": 0.0514, "mean_absolute_difference_as_percent_of_the_mean_size": 3.0, "mean_absolute_difference_in_changes_between_members_as_percent_of_their_mean_size": 6.3}}}, {"quantity": "the energy to take off SiI₄(g), in eV", "methods_and_checks": ["r²SCAN+rVV10. Each value is one local removal from the lowest structure that a search found, with ligands from within 5 Å. What stays behind was only relaxed, so a value is an upper bound, and can jump by several eV between members with the atom that was within reach and how well its hole heals. All the methods share those structures, so their agreement doesn't make such a jump a trend in etching. None has been checked against a measurement. RPBE, rev-vdW-DF2 and HSE06 are single points on the r²SCAN+rVV10 structures and lattice, and of those only rev-vdW-DF2 has dispersion. The cell keeps the untreated lattice, so a modified layer can be strained. Energies have no zero-point, thermal or spin–orbit terms, and none is a barrier."], "members": [{"member": "5.1 per nm², or 3/4 for each (1×1) cell of the unreconstructed face", "note": "Bonds cut: 3 Si–Si and 3 Si–I. It had 1 of its 4 ligands, and took 3 from other atoms.", "r²SCAN+rVV10": 6.58, "RPBE": 4.32, "rev-vdW-DF2": 5.97, "HSE06": 5.78}, {"member": "6.8 per nm², or 1 for each (1×1) cell of the unreconstructed face", "note": "Bonds cut: 3 Si–I and 3 Si–Si. It had 1 of its 4 ligands, and took 3 from other atoms. With the rest in its lowest known form it would be 5.93 eV in r²SCAN+rVV10.", "r²SCAN+rVV10": 6.04, "RPBE": 3.13, "rev-vdW-DF2": 5.39, "HSE06": 4.93}, {"member": "8.5 per nm², or 5/4 for each (1×1) cell of the unreconstructed face", "note": "Bonds cut: 1 Si–Si and 1 Si–I. It had 3 of its 4 ligands, and took 1 from other atoms. With the rest in its lowest known form it would be 1.41 eV in r²SCAN+rVV10.", "r²SCAN+rVV10": 1.56, "RPBE": -0.8, "rev-vdW-DF2": 1.35, "HSE06": 0.38}, {"member": "10.2 per nm², or 3/2 for each (1×1) cell of the unreconstructed face", "note": "Bonds cut: 1 Si–Si and 1 Si–I. It had 3 of its 4 ligands, and took 1 from other atoms. With the rest in its lowest known form it would be -0.88 eV in r²SCAN+rVV10.", "r²SCAN+rVV10": 1.37, "RPBE": -0.66, "rev-vdW-DF2": 1.36, "HSE06": 0.36}, {"member": "13.5 per nm², or 2 for each (1×1) cell of the unreconstructed face", "note": "Bonds cut: 1 Si–Si and 1 Si–I. It had 3 of its 4 ligands, and took 1 from other atoms.", "r²SCAN+rVV10": 0.65, "RPBE": -1.22, "rev-vdW-DF2": 0.56, "HSE06": -0.43}], "agreement": {"margin": 0.03, "all methods": {"on_each_member's_sign": {"agree": 2, "disagree": 3}, "on_each_pair's_order": {"agree": 9, "disagree": 1}}, "RPBE against r²SCAN+rVV10": {"on_each_member's_sign": {"agree": 2, "disagree": 3}, "on_each_pair's_order": {"agree": 9, "disagree": 1}, "mean_difference": -2.29, "mean_absolute_difference_as_percent_of_the_mean_size": 70.6, "mean_absolute_difference_in_changes_between_members_as_percent_of_their_mean_size": 14.6}, "rev-vdW-DF2 against r²SCAN+rVV10": {"on_each_member's_sign": {"agree": 5, "disagree": 0}, "on_each_pair's_order": {"agree": 9, "disagree": 0, "too_close_to_tell": 1}, "mean_difference": -0.314, "mean_absolute_difference_as_percent_of_the_mean_size": 9.7, "mean_absolute_difference_in_changes_between_members_as_percent_of_their_mean_size": 10.9}, "HSE06 against r²SCAN+rVV10": {"on_each_member's_sign": {"agree": 4, "disagree": 1}, "on_each_pair's_order": {"agree": 9, "disagree": 0, "too_close_to_tell": 1}, "mean_difference": -1.04, "mean_absolute_difference_as_percent_of_the_mean_size": 32.0, "mean_absolute_difference_in_changes_between_members_as_percent_of_their_mean_size": 5.2}}}, {"quantity": "the energy to take off SiI₃(g), in eV", "methods_and_checks": ["r²SCAN+rVV10. Each value is one local removal from the lowest structure that a search found, with ligands from within 5 Å. What stays behind was only relaxed, so a value is an upper bound, and can jump by several eV between members with the atom that was within reach and how well its hole heals. All the methods share those structures, so their agreement doesn't make such a jump a trend in etching. None has been checked against a measurement. RPBE, rev-vdW-DF2 and HSE06 are single points on the r²SCAN+rVV10 structures and lattice, and of those only rev-vdW-DF2 has dispersion. The cell keeps the untreated lattice, so a modified layer can be strained. Energies have no zero-point, thermal or spin–orbit terms, and none is a barrier."], "members": [{"member": "8.5 per nm², or 5/4 for each (1×1) cell of the unreconstructed face", "note": "Bonds cut: 1 Si–Si. It had 3 of its 3 ligands already.", "r²SCAN+rVV10": 1.5, "RPBE": -0.31, "rev-vdW-DF2": 1.44, "HSE06": 0.65}, {"member": "10.2 per nm², or 3/2 for each (1×1) cell of the unreconstructed face", "note": "Bonds cut: 1 Si–Si and 2 Si–I. It had 3 of its 3 ligands, but by the net change it left 1 of those behind, and took 1 from other atoms.", "r²SCAN+rVV10": 1.49, "RPBE": -0.35, "rev-vdW-DF2": 1.58, "HSE06": 0.61}, {"member": "13.5 per nm², or 2 for each (1×1) cell of the unreconstructed face", "note": "Bonds cut: 1 Si–Si. It had 3 of its 3 ligands already.", "r²SCAN+rVV10": 1.85, "RPBE": 0.27, "rev-vdW-DF2": 1.77, "HSE06": 1.06}], "agreement": {"margin": 0.03, "all methods": {"on_each_member's_sign": {"agree": 1, "disagree": 2}, "on_each_pair's_order": {"agree": 2, "disagree": 1}}, "RPBE against r²SCAN+rVV10": {"on_each_member's_sign": {"agree": 1, "disagree": 2}, "on_each_pair's_order": {"agree": 2, "disagree": 0, "too_close_to_tell": 1}, "mean_difference": -1.74, "mean_absolute_difference_as_percent_of_the_mean_size": 108.1, "mean_absolute_difference_in_changes_between_members_as_percent_of_their_mean_size": 72.2}, "rev-vdW-DF2 against r²SCAN+rVV10": {"on_each_member's_sign": {"agree": 3, "disagree": 0}, "on_each_pair's_order": {"agree": 2, "disagree": 0, "too_close_to_tell": 1}, "mean_difference": -0.0167, "mean_absolute_difference_as_percent_of_the_mean_size": 4.8, "mean_absolute_difference_in_changes_between_members_as_percent_of_their_mean_size": 47.2}, "HSE06 against r²SCAN+rVV10": {"on_each_member's_sign": {"agree": 3, "disagree": 0}, "on_each_pair's_order": {"agree": 2, "disagree": 0, "too_close_to_tell": 1}, "mean_difference": -0.84, "mean_absolute_difference_as_percent_of_the_mean_size": 52.1, "mean_absolute_difference_in_changes_between_members_as_percent_of_their_mean_size": 25.0}}}]}